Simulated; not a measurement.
{"formula": "CsCdAuTe2", "space_group": "Cmme", "property": "effective masses", "method": {"name": "r²SCAN+rVV10 without spin–orbit coupling or phonons, as the bare bands' conductivity masses, averaged over each edge's carriers at 300 K", "program": "The DFT code and BoltzTraP2 26.3.1", "known_error": "In our tests against HSE06 with spin–orbit coupling, r²SCAN's mean masses were 8% off for the electrons of 12 semiconductors and 13% off for the holes of nine, which were mostly too light."}, "notes": ["A carrier's mass is the harmonic mean over directions.", "The distance to the next band is the least at one k-point, among the states within 0.1 eV of the edge.", "Spin–orbit coupling on its heavy atoms can change the masses markedly.", "Coordinates of k are in the reciprocal axes of the conventional cell.", "The remaining notes are on the crystal's structure and ground state.", "The gap in r²SCAN+rVV10 is typically 20 to 30% too narrow, by our tests.", "With spin–orbit coupling a gap in r²SCAN+rVV10 is usually too narrow, so it needn't be nearer the real one than the gap without."], "structure": {"cell": {"a": 6.881, "b": 14.983, "c": 6.923}, "sites": [["Cs", "4g", 0, 0.25, 0.2723], ["Cd", "4a", 0.25, 0, 0], ["Au", "4d", 0, 0, 0.5], ["Te", "8m", 0, 0.1146, 0.7789]], "relaxed_in": "r²SCAN+rVV10", "starting_structure": "a calculated one from the Alexandria database"}, "values": {"electron_mass_mₑ": 0.51, "electron_masses_by_direction_mₑ": {"along a": 0.42, "along b": 0.44, "along c": 0.8}, "electron_density_of_states_mass_mₑ": 1.5, "effective_density_of_conduction_states_at_300_K_per_cm3": 4.6e+19, "conduction_bottom_at": "near k = (0.34, 1, 0.37)", "distance_to_the_next_conduction_band_eV": 0.09, "hole_mass_mₑ": 0.72, "hole_masses_by_direction_mₑ": {"along b": 0.41, "along c": 1.0, "along a": 1.4}, "hole_density_of_states_mass_mₑ": 0.88, "effective_density_of_valence_states_at_300_K_per_cm3": 2.1e+19, "valence_top_at": "zone-boundary point k = (0, 0, 0.5)", "distance_to_the_next_valence_band_eV": 0.04}, "ground_state": {"method": "r²SCAN+rVV10", "program": "dft", "energy_above_hull_meV_per_atom": 6, "magnetic_order": "none"}, "run_times": {"this_property": ["r²SCAN+rVV10 single point with band energies, 6 runs (10 atoms, 36 k-points): from 15 s (bands at 242 k-points) to 27 s (bands at 320 k-points) on 16 vCPUs, summing to 1.9 min.", "r²SCAN+rVV10 single point with band energies (10 atoms, 36 k-points, bands at 1 k-point): 8 s on 4 vCPUs (AMD EPYC).", "BoltzTraP2, band interpolation and Boltzmann transport (10 atoms, 6 bands, 712 irreducible k-points): 13 s on 4 vCPUs (Intel Xeon).", "Together these used 32 vCPU-minutes."]}}